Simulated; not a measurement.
{"formula": "ScMnCo4", "space_group": "F-43m", "property": "optical response and colour of a metal", "method": {"name": "r²SCAN", "program": "dft", "known_error": "In our tests on 21 metals, its reflectance near 633 nm missed the measured one by 4 percentage points in the median, but by 19 to 28 in copper, TiN and AuAl₂, and in an earlier test by 38 in VN."}, "notes": ["The spectrum is that of independent particles, without local fields or spin–orbit coupling. The free electrons' damping isn't calculated, but taken as 0.1 eV. The transitions between bands are smeared by 0.1 eV, and their lifetimes, which would smooth peaks and dips, are left out.", "A reflectance is a flat surface's at normal incidence, and the colour is that of its mirror reflection in daylight. They and ε are means over polarisations. The film is free-standing and has that mean ε, and the sunlight is AM1.5G. The sphere is far smaller than the wavelength, and a value for a range is a mean over photon energy.", "These are the figures of the magnetic order that is given, and can change much with that order. The plasma energy and colour can be far off if the moments are false.", "The lowest plasmon is taken as the first energy at which ε₁ rises through zero with an ε₂ under 2, or under 5 if that zero is sharp. The strongest peak of energy loss can lie far higher. Over 8 eV ε₁ often grazes zero, so the plasmon can be many eV wide, and another zero could have counted. Its energy hasn't been tested against measurement.", "The remaining notes are on the crystal's structure and ground state.", "r²SCAN can give a metal moments that are too large, or that the real one lacks, and can choose the wrong order."], "structure": {"cell": {"a": 6.781}, "sites": [["Sc", "4a", 0, 0, 0], ["Mn", "4c", 0.25, 0.25, 0.25], ["Co", "16e", 0.6246, 0.6246, 0.6246]], "relaxed_in": "r²SCAN", "starting_structure": "a guess, made by putting other elements into another crystal's structure, and relaxing or resizing it with learned potentials"}, "values": {"unscreened_plasma_energy_of_free_electrons_eV": 4.44, "lowest_plasmon_eV": 9.52, "interband_onset_eV": null, "reflectance_percent": {"450 nm": 57, "550 nm": 57, "633 nm": 63, "650 nm": 64}, "permittivity_at_633_nm": {"ε1": -8.4, "ε2": 21}, "interband_ε2": {"0.5 eV": 27, "0.75 eV": 37, "1 eV": 64, "1.25 eV": 57, "1.5 eV": 34, "2 eV": 19, "3 eV": 14, "5 eV": 7.2}, "plasmonic_quality_−ε1/ε2_at_633_nm": 0.41, "colour_CIELAB": {"L*": 81, "a*": 2, "b*": 1, "C*": 2}, "sunlight_absorbed_by_an_opaque_piece_percent": 36, "daylight_through_a_10_nm_film_percent": 22, "absorption_of_a_small_sphere_in_water_um2_per_um3": {"400 to 700 nm": 15, "700 to 1350 nm": 3.4}, "mean_interband_ε2_from_800_to_2500_nm": 46}, "ground_state": {"method": "r²SCAN", "program": "dft", "energy_above_hull_meV_per_atom": 0, "magnetic_order": "ferromagnetic"}, "notes_on_the_results": {"notes": ["The mean ε₁ first rises through zero at 0.62 eV, but with an ε₂ of 37 that is too damped to count as a plasmon. The lowest zero that is sharp, or has little loss, is the plasmon at 9.52 eV.", "Up to 8 eV, the mean ε₂ of the transitions between bands has a local peak of 63 at 1.1 eV. It is already over 1 at 0.3 eV, the lowest energy that is looked at, so no onset is given. A clear window, in which it stays under 1 just above the plasmon, is looked for only where the plasmon lies under 5 eV.", "The absorption of a small sphere of it in water has no strong, clear peak between 0.5 and 5 eV, but rises to 74 μm² per μm³ by 5 eV. The sphere's plasmon needs ε₁ near −3.5 and a small ε₂."]}, "run_times": {"this_property": ["r²SCAN single point with independent-particle optics (6 atoms, 11×11×11 k-mesh, 56 empty bands, k·p interpolation between the k-points, spin-polarised): 7.8 min on 4 vCPUs (AMD EPYC)."]}}